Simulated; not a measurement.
{"formula": "TlH2PO4", "space_group": "P-1", "property": "electric field gradients and quadrupole couplings", "method": {"name": "r²SCAN", "program": "dft", "known_error": "In our tests on 74 crystals, 83 quadrupole couplings of various elements lay typically 10% from the measured ones, and within 25% four times in five, though small ones can be far off."}, "notes": ["The gradients are for atoms at rest. Vzz is the tensor's principal value of largest size. A coupling is the size of eQVzz/h, for the isotope's tabulated quadrupole moment Q (Stone, IAEA, INDC(NDS)-0833, 2021). A site's number counts its element's sites in the structure's order.", "Spin–orbit coupling is left out, which can move the gradients at and beside Tl. In our tests it moved some heavy elements' by next to nothing, and Bi's in Bi₂Se₃ by over half.", "We haven't compared a gradient at Tl1, Tl2, Tl3 and Tl4 with measurement, so the known error doesn't cover it.", "Our tests had no ²H. Where water or a CH₃, NH₃ or NH₄ group turns, a measured coupling is an average, and can be far smaller.", "The remaining notes are on the crystal's structure and ground state.", "The gap in r²SCAN is typically 20 to 30% too narrow, by our tests.", "With spin–orbit coupling a gap in r²SCAN is usually too narrow, so it needn't be nearer the real one than the gap without."], "caution": "Some of these results are doubtful; see the notes after them.", "values": {"sites": {"Tl1": {"Vzz_1e21_V_per_m2": -4.61, "asymmetry": 0.71}, "Tl2": {"Vzz_1e21_V_per_m2": -8.85, "asymmetry": 0.72}, "Tl3": {"Vzz_1e21_V_per_m2": 5.79, "asymmetry": 0.71}, "Tl4": {"Vzz_1e21_V_per_m2": 8.12, "asymmetry": 0.75}, "H1": {"Vzz_1e21_V_per_m2": 1.94, "asymmetry": 0.14, "isotope": "2H", "quadrupole_coupling_size_MHz": 0.134, "highest_NQR_line_MHz": 0.105}, "H2": {"Vzz_1e21_V_per_m2": 2.21, "asymmetry": 0.12, "isotope": "2H", "quadrupole_coupling_size_MHz": 0.153, "highest_NQR_line_MHz": 0.119}, "H3": {"Vzz_1e21_V_per_m2": 2.05, "asymmetry": 0.11, "isotope": "2H", "quadrupole_coupling_size_MHz": 0.142, "highest_NQR_line_MHz": 0.11}, "H4": {"Vzz_1e21_V_per_m2": 2.2, "asymmetry": 0.11, "isotope": "2H", "quadrupole_coupling_size_MHz": 0.152, "highest_NQR_line_MHz": 0.118}, "H5": {"Vzz_1e21_V_per_m2": 2.25, "asymmetry": 0.11, "isotope": "2H", "quadrupole_coupling_size_MHz": 0.156, "highest_NQR_line_MHz": 0.121}, "H6": {"Vzz_1e21_V_per_m2": 2.35, "asymmetry": 0.11, "isotope": "2H", "quadrupole_coupling_size_MHz": 0.163, "highest_NQR_line_MHz": 0.126}, "H7": {"Vzz_1e21_V_per_m2": 1.98, "asymmetry": 0.15, "isotope": "2H", "quadrupole_coupling_size_MHz": 0.137, "highest_NQR_line_MHz": 0.108}, "H8": {"Vzz_1e21_V_per_m2": 1.98, "asymmetry": 0.15, "isotope": "2H", "quadrupole_coupling_size_MHz": 0.137, "highest_NQR_line_MHz": 0.108}, "P1": {"Vzz_1e21_V_per_m2": 3.61, "asymmetry": 0.91}, "P2": {"Vzz_1e21_V_per_m2": 3.75, "asymmetry": 0.97}, "P3": {"Vzz_1e21_V_per_m2": -3.27, "asymmetry": 0.59}, "P4": {"Vzz_1e21_V_per_m2": -3.3, "asymmetry": 0.61}, "O1": {"Vzz_1e21_V_per_m2": 8.13, "asymmetry": 0.12, "Vzz_axis": "towards a neighbouring P", "isotope": "17O", "quadrupole_coupling_size_MHz": 5.04, "highest_NQR_line_MHz": 1.51}, "O2": {"Vzz_1e21_V_per_m2": 11.1, "asymmetry": 0.68, "Vzz_axis": "at 35° to the line to its nearest atom, an H", "isotope": "17O", "quadrupole_coupling_size_MHz": 6.85, "highest_NQR_line_MHz": 1.91}, "O3": {"Vzz_1e21_V_per_m2": 10.7, "asymmetry": 0.68, "Vzz_axis": "at 36° to the line to its nearest atom, an H", "isotope": "17O", "quadrupole_coupling_size_MHz": 6.63, "highest_NQR_line_MHz": 1.85}, "O4": {"Vzz_1e21_V_per_m2": 8.2, "asymmetry": 0.13, "Vzz_axis": "towards a neighbouring P", "isotope": "17O", "quadrupole_coupling_size_MHz": 5.08, "highest_NQR_line_MHz": 1.52}, "O5": {"Vzz_1e21_V_per_m2": 7.92, "asymmetry": 0.19, "Vzz_axis": "towards a neighbouring P", "isotope": "17O", "quadrupole_coupling_size_MHz": 4.9, "highest_NQR_line_MHz": 1.46}, "O6": {"Vzz_1e21_V_per_m2": 11.2, "asymmetry": 0.7, "Vzz_axis": "at 35° to the line to its nearest atom, an H", "isotope": "17O", "quadrupole_coupling_size_MHz": 6.92, "highest_NQR_line_MHz": 1.92}, "O7": {"Vzz_1e21_V_per_m2": 11.1, "asymmetry": 0.66, "Vzz_axis": "at 36° to the line to its nearest atom, an H", "isotope": "17O", "quadrupole_coupling_size_MHz": 6.86, "highest_NQR_line_MHz": 1.92}, "O8": {"Vzz_1e21_V_per_m2": 7.9, "asymmetry": 0.25, "Vzz_axis": "towards a neighbouring P", "isotope": "17O", "quadrupole_coupling_size_MHz": 4.89, "highest_NQR_line_MHz": 1.45}, "O9": {"Vzz_1e21_V_per_m2": 11.2, "asymmetry": 0.73, "Vzz_axis": "at 35° to the line to its nearest atom, an H", "isotope": "17O", "quadrupole_coupling_size_MHz": 6.95, "highest_NQR_line_MHz": 1.92}, "O10": {"Vzz_1e21_V_per_m2": 7.79, "asymmetry": 0.07, "Vzz_axis": "towards a neighbouring P", "isotope": "17O", "quadrupole_coupling_size_MHz": 4.82, "highest_NQR_line_MHz": 1.44}, "O11": {"Vzz_1e21_V_per_m2": 7.92, "asymmetry": 0.1, "Vzz_axis": "towards a neighbouring P", "isotope": "17O", "quadrupole_coupling_size_MHz": 4.9, "highest_NQR_line_MHz": 1.47}, "O12": {"Vzz_1e21_V_per_m2": 11.4, "asymmetry": 0.7, "Vzz_axis": "at 35° to the line to its nearest atom, an H", "isotope": "17O", "quadrupole_coupling_size_MHz": 7.03, "highest_NQR_line_MHz": 1.95}, "O13": {"Vzz_1e21_V_per_m2": 10.9, "asymmetry": 0.74, "Vzz_axis": "at 36° to the line to its nearest atom, an H", "isotope": "17O", "quadrupole_coupling_size_MHz": 6.73, "highest_NQR_line_MHz": 1.86}, "O14": {"Vzz_1e21_V_per_m2": 8.23, "asymmetry": 0.3, "Vzz_axis": "towards a neighbouring P", "isotope": "17O", "quadrupole_coupling_size_MHz": 5.09, "highest_NQR_line_MHz": 1.5}, "O15": {"Vzz_1e21_V_per_m2": 10.8, "asymmetry": 0.73, "Vzz_axis": "at 36° to the line to its nearest atom, an H", "isotope": "17O", "quadrupole_coupling_size_MHz": 6.7, "highest_NQR_line_MHz": 1.85}, "O16": {"Vzz_1e21_V_per_m2": 8.17, "asymmetry": 0.3, "Vzz_axis": "towards a neighbouring P", "isotope": "17O", "quadrupole_coupling_size_MHz": 5.06, "highest_NQR_line_MHz": 1.49}}}, "structure": {"cell": {"a": 6.57, "b": 8.997, "c": 14.893, "alpha": 72.64, "beta": 88.34, "gamma": 90.14}, "sites": [["Tl", "2i", 0.2191, 0.4447, 0.1186], ["Tl", "2i", 0.2761, 0.424, 0.6258], ["Tl", "2i", 0.2156, 0.9326, 0.6304], ["Tl", "2i", 0.2775, 0.9389, 0.138], ["H", "2i", 0.0261, 0.7333, 0.4935], ["H", "2i", 0.0201, 0.7735, 0.9906], ["H", "2i", 0.2359, 0.128, 0.8205], ["H", "2i", 0.2396, 0.5575, 0.3169], ["H", "2i", 0.2517, 0.5841, 0.811], ["H", "2i", 0.256, 0.1089, 0.3131], ["H", "2i", 0.4727, 0.7375, 0.9891], ["H", "2i", 0.479, 0.7742, 0.4911], ["P", "2i", 0.2596, 0.803, 0.3761], ["P", "2i", 0.2537, 0.8258, 0.8737], ["P", "2i", 0.2652, 0.3011, 0.3767], ["P", "2i", 0.2698, 0.3285, 0.8783], ["O", "2i", 0.1199, 0.3568, 0.9505], ["O", "2i", 0.1121, 0.8618, 0.9517], ["O", "2i", 0.1187, 0.6861, 0.4525], ["O", "2i", 0.1092, 0.203, 0.4462], ["O", "2i", 0.1436, 0.7318, 0.8204], ["O", "2i", 0.1665, 0.4577, 0.3165], ["O", "2i", 0.1657, 0.2295, 0.8207], ["O", "2i", 0.1488, 0.9491, 0.3235], ["O", "2i", 0.3209, 0.489, 0.8012], ["O", "2i", 0.3459, 0.7118, 0.313], ["O", "2i", 0.3369, 0.9815, 0.8126], ["O", "2i", 0.3235, 0.2145, 0.3018], ["O", "2i", 0.4312, 0.7204, 0.9269], ["O", "2i", 0.4567, 0.3399, 0.4202], ["O", "2i", 0.4349, 0.8555, 0.4306], ["O", "2i", 0.4662, 0.2514, 0.9179]], "relaxed_in": "r²SCAN", "starting_structure": "a measured one from the Crystallography Open Database"}, "ground_state": {"method": "r²SCAN", "program": "dft", "energy_above_hull_meV_per_atom": 0, "magnetic_order": "none"}, "notes_on_the_results": {"notes": ["By Löwdin's projections, O12's p orbital along the axis of Vzz holds 1.47 electrons, and the two across it 1.79 each on average; O6's p orbital along the axis of Vzz holds 1.47 electrons, and the two across it 1.79 each on average; O9's p orbital along the axis of Vzz holds 1.47 electrons, and the two across it 1.79 each on average. These counts move charge from anions to cations, so they compare only between sites with like neighbours, and to about 0.03 electron. In our tests such counts followed large changes of a gradient, but not always those of about 10%.", "Where the asymmetry is near 1, Vzz's sign and axis say little.", "The remaining notes are on the crystal's structure and ground state.", "The ground state's band edges weren't searched for again with spin–orbit coupling, so its gap with that may be too wide."]}, "run_times": {"this_property": ["r²SCAN single point with electric field gradients (64 atoms, 64 k-points): 26 s on 16 vCPUs (AMD EPYC).", "r²SCAN single point (64 atoms, 64 k-points): 90 s on 16 vCPUs (AMD EPYC).", "Together these used 31 vCPU-minutes."]}}